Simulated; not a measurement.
{"property": "how strain changes a hop's barrier", "host": "4H-SiC", "formula": "SiC", "defect": "O on a site of C paired with a vacancy of C", "symbol": "O_C–v_C", "method": "Plane-wave PAW DFT, in a supercell of 160 sites with one k-point away from Γ, Gaussian smearing of 0.01 eV and no symmetry, at 0 K and without vibrations, dispersion or spin–orbit coupling. The starts are the lowest form and the highest saddle of the lowest path for long-range travel that a search with elastic bands had found in r²SCAN, without strain and with an older build. That path keeps the vacancy within 4.4 Å of the guest. r²SCAN relaxed the atoms to 0.005 eV/Å without strain, and to 0.01 at each strain of the series. The saddle, to twice those forces, came from a minimum-mode search that tested its curvature and order once but not its ends, and was mostly followed by relaxations across that mode and our own Newton steps along it. HSE06 and PBEsol each moved the atoms again, without strain. Each method has its own lattice and elastic constants, and its cutoff's middle is 570 eV in r²SCAN, 510 eV in HSE06 and 510 eV in PBEsol. Each relaxed cell was searched for lower electronic states. A strained one starts from the unstrained structure and magnetic order, so another form may come lower under strain. Dipoles come from the stress less the perfect supercell's, averaged over the defect's own symmetry. Charged formation energies have Kumagai and Oba's correction, with r²SCAN's static permittivity and its slope in the strain. Their dipoles take the band edge's own slope, in place of the program's estimated offset. A barrier is a plain difference of energies.", "known_error": "This kind missed its check against measurements. The main methods missed five measured migration volumes, all small, by 93% of their mean size on average. Only one was in a host with a gap, germanium, where r²SCAN has the right sign but over twice the size. No saddle's anisotropy was checked. A migration volume can depend on the supercell's size, mostly in oxides and Ge. In r²SCAN a larger supercell changed 13 of 77 migration volumes by over 10% and 0.5 Å³, with a median of 19% among those. Ten of them were among the 32 in oxides, and two among the five in Ge.", "definitions": "Strain and stress are positive in tension. The conventional cell's a lies along x and its b in the plane of x and y, and tensors are listed as xx, yy, zz, yz, xz and xy. The elastic dipole is minus the formation energy's slope in the strain, with the atoms' chemical potentials fixed. The relaxation volume is that energy's slope in the pressure, where 1 Å³ is 6.24 meV/GPa. It's the crystal's change of volume at a fixed number of sites. An atom's listed neighbours are only its nearest, and may leave out bonds that are over about a tenth longer. So these volumes and the series leave out the new site that a vacancy's atom may take elsewhere, which its formation volume and enthalpy would include. A charged defect's values depend on where its electrons go, and have the Fermi level tied to the valence band's top unless they name the conduction band. Where a strain splits either edge, dipoles and slopes take its mean. The barrier is the saddle's energy over the lowest form's, which needn't lie beside it, and leaves out the defect's formation. The migration dipole is the saddle's less the mean over the lowest form's orientations, and a positive migration volume means that pressure raises the barrier. Under biaxial strain the crystal is a film on the named plane with a free face, and under uniaxial stress a bar along the named direction with free sides, both by linear elasticity. Slopes are for the printed orientation under each equivalent plane or direction. The series takes at each sign the one that lowers the energy most, as if the defect could turn, and does so for the form and the saddle separately, so it gives the easiest copy of this hop, which needn't be enough for long-range travel. The barrier's slopes hold only while a strain splits the lowest form's orientations by less than kT.", "notes": ["Another form lay within 0.15 eV of the lowest, and could fall below it under strain.", "This charge needn't be the stable one at a given Fermi level.", "Without strain, one such path runs only within one plane, or any equivalent one, and the search found none as low that spreads further.", "At a biaxial strain of +1% in r²SCAN, the saddle may have changed its form, as an atom moved 0.26 Å and its energy is 19 meV higher than the stresses account for.", "At a biaxial strain of +2% in r²SCAN, the saddle may have changed its form, as an atom moved 0.34 Å."], "host_crystal": {"space_group": "P6_3mc", "a_b_c_Å": {"r²SCAN": [3.078, 3.078, 10.077], "HSE06": [3.073, 3.073, 10.056], "PBEsol": [3.078, 3.078, 10.075]}, "volume_per_atom_Å3": {"r²SCAN": 10.33, "HSE06": 10.28, "PBEsol": 10.33}, "bulk_modulus_GPa": {"r²SCAN": 227, "HSE06": 232, "PBEsol": 222}, "elastic_constants_in_r²SCAN_GPa": {"C11": 525, "C12": 108, "C13": 51, "C33": 573, "C44": 172, "C66": 208}, "band_gap_eV": {"r²SCAN": 2.61, "HSE06": 3.15, "PBEsol": 2.12}, "gap_under_pressure_meV_per_GPa": {"r²SCAN": 2.3, "HSE06": 2.3, "PBEsol": 1.1}}, "lowest_form": {"charge": 2, "net_spin_μB": 0, "structure_in_r²SCAN": {"point_group_within_0.1_Å": "m", "in_words": "One O has 3 Si at 1.84 to 1.85 Å, and lies 0.34 Å from a site of C, which in the perfect crystal has 4 neighbours at a mean 1.89 Å. A site of C, which in the perfect crystal has 4 neighbours at a mean 1.89 Å, is empty, with 1 Si at 1.37 Å and 3 Si at 1.97 to 2.03 Å from its middle. The host's other largest moves are Si by 0.74 Å.", "nearest_atoms_Å": ["O 0.00 1.05 -1.31", "Si 0.01 -1.49 0.01", "Si -1.57 1.69 -0.60", "Si 1.57 1.70 -0.60", "Si 0.00 0.78 -3.14", "Si 1.60 -0.07 1.91", "Si -1.60 -0.08 1.92", "Si 0.00 -3.01 1.82"]}, "Bader_charges_and_volumes_in_r²SCAN": "O -1.72 e and 13.1 Å³; the perfect host's C -2.89 e and 16.5 Å³; the perfect host's Si +2.89 e and 4.2 Å³", "elastic_dipole_eV": {"r²SCAN": [-2.1, 21.6, -25.8, -6.0, 0.0, 0.0], "HSE06": [-3.1, 21.1, -26.2, -6.1, 0.0, 0.0], "PBEsol": [-2.3, 19.5, -24.5, -5.8, 0.0, 0.0]}, "relaxation_volume_Å3": {"r²SCAN": -1.6, "HSE06": -2.0, "PBEsol": -1.8}, "relaxation_volume_with_the_Fermi_level_at_the_conduction_band_Å3": {"r²SCAN": -0.9, "HSE06": -1.3, "PBEsol": -1.5}}, "saddle": {"charge": 2, "net_spin_μB": 0, "structure_in_r²SCAN": {"point_group_within_0.1_Å": "1", "in_words": "One O has 3 Si at 1.75 to 1.86 Å, and lies 0.43 Å from a site of C, which in the perfect crystal has 4 neighbours at a mean 1.89 Å. One C lies between the sites, with 2 Si at 1.73 to 1.76 Å. A site of C, which in the perfect crystal has 4 neighbours at a mean 1.89 Å, is empty, with 4 Si at 1.84 to 2.10 Å from its middle. A site of C, which in the perfect crystal has 4 neighbours at a mean 1.89 Å, is empty, with 1 Si at 1.35 Å, 2 Si at 1.92 to 1.94 Å and 1 Si at 2.12 Å from its middle. The host's other largest moves are Si by 0.56 Å.", "nearest_atoms_Å": ["C 0.46 -0.09 -0.02", "O -1.82 -0.25 1.10", "Si -1.22 -0.06 -1.49", "Si 1.66 -0.42 -1.22", "Si -3.29 0.66 1.44", "Si -0.27 0.74 1.35", "Si 1.43 -2.02 1.30", "Si -1.66 -2.07 1.41", "Si -0.13 0.54 -3.73", "Si -0.16 2.40 -1.05", "Si 3.10 0.63 1.37"]}, "Bader_charges_and_volumes_in_r²SCAN": "O -1.72 e and 12.2 Å³; C -2.36 e and 15.7 Å³", "elastic_dipole_eV": {"r²SCAN": [4.0, -3.4, 1.8, 8.9, -6.6, -11.2], "HSE06": [3.1, -4.8, 0.9, 9.0, -6.8, -11.3], "PBEsol": [2.6, -4.6, -0.1, 8.5, -8.0, -9.3]}, "relaxation_volume_Å3": {"r²SCAN": 0.6, "HSE06": -0.2, "PBEsol": -0.5}, "relaxation_volume_with_the_Fermi_level_at_the_conduction_band_Å3": {"r²SCAN": 1.3, "HSE06": 0.6, "PBEsol": -0.1}}, "hop": {"largest_moves_between_its_ends": "C by (1.4, -0.8, 1.4) Å", "barrier_eV": {"r²SCAN": 4.14, "HSE06": 4.26, "PBEsol": 3.72}, "migration_dipole_eV": {"r²SCAN": [-5.7, -13.2, 27.7, 8.9, -6.6, -11.2], "HSE06": [-5.8, -13.7, 27.2, 9.0, -6.8, -11.3], "PBEsol": [-5.9, -13.2, 24.4, 8.5, -8.0, -9.3]}, "migration_volume_Å3": {"r²SCAN": 2.2, "HSE06": 1.9, "PBEsol": 1.4}, "slopes_of_the_barrier": {"meV_per_%_of_biaxial_strain": {"(0 0 1)": {"r²SCAN": 238, "HSE06": 249, "PBEsol": 243}}, "meV_per_%_of_strain_under_uniaxial_stress": {"[1 0 0]": {"r²SCAN": 51, "HSE06": 51, "PBEsol": 51}, "[1 1 0]": {"r²SCAN": 234, "HSE06": 240, "PBEsol": 216}, "[0 1 0]": {"r²SCAN": 1, "HSE06": 5, "PBEsol": 19}}}, "classical_rates_with_an_assumed_prefactor_of_1e13_per_s": {"at_400_°C": {"log10_of_hops_per_s": {"r²SCAN": -18.0, "HSE06": -18.9, "PBEsol": -14.9}, "factor_at_1_GPa_of_pressure": {"r²SCAN": 0.79, "HSE06": 0.82, "PBEsol": 0.86}, "range_of_the_methods_in_decades": 4.0}, "at_1000_°C": {"log10_of_hops_per_s": {"r²SCAN": -3.4, "HSE06": -3.9, "PBEsol": -1.7}, "factor_at_1_GPa_of_pressure": {"r²SCAN": 0.88, "HSE06": 0.9, "PBEsol": 0.93}, "range_of_the_methods_in_decades": 2.1}}}, "agreement_of_the_methods": "Each of the defect's volumes and slopes has 3 methods. Of the 8 that aren't close to zero, they differ on the sign of 1 (the volume of the saddle at the conduction band), and their range is a median 29% of the largest size.", "series_in_r²SCAN": {"hydrostatic_pressure": {"volume_change_%": [-1.5, 0.0, 1.5], "pressure_GPa": [3.51, 0.0, -3.3], "lowest_form": {"mean_distance_from_O_to_its_3_nearest_Si_Å": [1.835, 1.843, 1.852], "mean_distance_from_an_empty_site_of_C_to_its_neighbours_Å": [1.817, 1.834, 1.852]}, "saddle": {"mean_distance_from_O_to_its_3_nearest_Si_Å": [1.816, 1.823, 1.83], "mean_distance_from_an_empty_site_of_C_to_its_neighbours_less_any_that_has_left_its_site_Å": [1.888, 1.903, 1.918]}, "barrier_eV": [4.188, 4.143, 4.096]}, "biaxial_strain_on_(0 0 1)": {"strain_%": [-2.0, -1.0, 0.0, 1.0, 2.0], "stress_GPa": [-13.58, -6.51, 0.0, 5.98, 11.45], "volume_change_per_unit_strain": 1.82, "lowest_form": {"mean_distance_from_O_to_its_3_nearest_Si_Å": [1.828, 1.836, 1.843, 1.851, 1.859], "mean_distance_from_an_empty_site_of_C_to_its_neighbours_Å": [1.784, 1.809, 1.834, 1.86, 1.886]}, "saddle": {"mean_distance_from_O_to_its_3_nearest_Si_Å": [1.797, 1.81, 1.823, 1.84, 1.865], "mean_distance_from_an_empty_site_of_C_to_its_neighbours_less_any_that_has_left_its_site_Å": [1.861, 1.88, 1.903, 1.929, 1.956]}, "barrier_eV": [3.553, 3.876, 4.143, 4.352, 4.465]}, "uniaxial_stress_along_[1 0 0]_unless_another_is_named": {"strain_%": [-1.0, 0.0, 1.0], "stress_GPa": [-5.12, 0.0, 4.86], "volume_change_per_unit_strain": 0.73, "lowest_form": {"direction": ["[1 0 0]", null, "[1 1 0]"], "mean_distance_from_O_to_its_3_nearest_Si_Å": [1.836, 1.843, 1.844], "mean_distance_from_an_empty_site_of_C_to_its_neighbours_Å": [1.823, 1.834, 1.844]}, "saddle": {"direction": ["[1 1 0]", null, "[0 1 0]"], "mean_distance_from_O_to_its_3_nearest_Si_Å": [1.815, 1.823, 1.829], "mean_distance_from_an_empty_site_of_C_to_its_neighbours_less_any_that_has_left_its_site_Å": [1.893, 1.903, 1.912]}, "barrier_eV": [4.044, 4.143, 4.213]}}, "run_times": ["r²SCAN relaxation and search for lower states of the perfect supercell, in the DFT code (160 atoms): 89 s on 8 vCPUs (AMD EPYC).", "r²SCAN relaxation and search for lower states, in the DFT code (159 atoms): 155 s on 8 vCPUs (AMD EPYC).", "r²SCAN relaxations and searches for lower states under strain of the perfect supercell, in the DFT code, 5 runs (160 atoms): 114 to 222 s each on 8 vCPUs (AMD EPYC).", "r²SCAN relaxations and searches for lower states under strain, in the DFT code (159 atoms): 897 s on 8 vCPUs (AMD EPYC).", "r²SCAN saddle search and search for lower states, in the DFT code (159 atoms): 456 s on 8 vCPUs (AMD EPYC).", "r²SCAN saddle searches and searches for lower states under strain, in the DFT code (159 atoms): 3,414 s on 8 vCPUs (AMD EPYC).", "HSE06 relaxation and search for lower states of the perfect supercell, in the DFT code (160 atoms): 21 s on one H100.", "HSE06 relaxation and search for lower states, in the DFT code (159 atoms): 23 s on one H100.", "HSE06 saddle search and search for lower states, in the DFT code (159 atoms): 98 s on one H200.", "PBEsol relaxation and search for lower states of the perfect supercell, in the DFT code (160 atoms): 37 s on 8 vCPUs (AMD EPYC).", "PBEsol relaxation and search for lower states, in the DFT code (159 atoms): 76 s on 8 vCPUs (AMD EPYC).", "PBEsol saddle search and search for lower states, in the DFT code (159 atoms): 294 s on 8 vCPUs (AMD EPYC)."]}